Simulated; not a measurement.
{"formula": "Hf2ZnSb", "space_group": "P2_1/m", "property": "Mössbauer parameters", "of": {"nucleus": "121Sb"}, "method": {"name": "r²SCAN", "program": "dft", "known_error": "In our tests its isomer shifts missed 16 measured ones by 0.5 mm/s on average, and its quadrupole couplings missed 83 measured ones of various elements, three of them Sb's, by 10% in the median."}, "notes": ["The parameters are for atoms at rest. Velocities are for the γ ray of 37.13 keV. The coupling is eQVzz, for the ground level's tabulated quadrupole moment Q of −543 mb (Stone, IAEA, INDC(NDS)-0833, 2021).", "The isomer shift is against InSb, from the density at the nucleus by a straight line that is fitted to the measured shifts of 16 sites. In our tests that line put InSb itself at +0.47 mm/s, and not at zero. How well it ranks similar crystals hasn't been tested.", "Spin–orbit coupling is left out, which can move the gradients at and beside Hf and Sb. In our tests it moved some heavy elements' by next to nothing, and Bi's in Bi₂Se₃ by over half.", "Where the asymmetry is near 1, the signs and Vzz's axis say little."], "values": {"sites": {"Sb": {"isomer_shift_mm_per_s": 2.43, "quadrupole_coupling_mm_per_s": 2.08, "Vzz_1e21_V_per_m2": -4.73, "asymmetry": 0.85, "Vzz_axis": "along c"}}}, "structure": {"cell": {"a": 5.612, "b": 3.924, "c": 7.767, "beta": 110.77}, "sites": [["Hf", "2e", 0.1862, 0.25, 0.4326], ["Hf", "2e", 0.2123, 0.25, 0.918], ["Zn", "2e", 0.678, 0.25, 0.2928], ["Sb", "2e", 0.6632, 0.25, 0.7864]], "relaxed_in": "r²SCAN", "starting_structure": "a calculated one from the Alexandria database"}, "ground_state": {"method": "r²SCAN", "program": "dft", "energy_above_hull_meV_per_atom": 79, "magnetic_order": "none"}, "notes_on_the_results": {"notes": ["By Löwdin's projections, Sb's valence shell holds 1.47 s and 3.86 p electrons, of which the p orbital along the axis of Vzz holds 1.29 electrons, and the two across it 1.29 each on average. These counts move charge from anions to cations, so they compare only between sites with like neighbours, and to about 0.03 electron. In our tests an imbalance of under 0.2 electron followed the gradient poorly. In a few test crystals an s electron was worth about −19 mm/s of shift, and a p electron +1."]}, "run_times": {"this_property": ["r²SCAN single point with electric field gradients, 2 runs (8 atoms): 26 s (2,464 k-points) and 34 s (1,120 k-points) on 16 vCPUs.", "r²SCAN single point (8 atoms, 560 k-points): 11 s on 16 vCPUs (AMD EPYC).", "Together these used 19 vCPU-minutes."]}}